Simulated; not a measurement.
{"formula": "Na3Sb", "space_group": "P6_3/mmc", "property": "the gap and the moments in a hybrid functional", "method": {"name": "a hybrid functional, starting from the crystal as relaxed in r²SCAN+rVV10", "program": "dft", "settings": {"hybrid": "r2SCAN0"}, "run_in": "r²SCAN0", "as_run": ["The DFT code calculated the crystal as relaxed in r²SCAN+rVV10, with no atom moved, in r²SCAN0, which has 25% exact exchange at every range, with the rest of exchange and correlation from r²SCAN."], "in_general": "Bands and any moments are made self-consistent in the hybrid from the ground state's magnetic order, with atoms held and without spin–orbit coupling. The less a crystal screens, the more exact exchange it needs. In our tests against 125 nonmagnetic solids' measured gaps, HSE06 was mostly nearer where PBE0 gave under 5 eV, which averaged 0.5 too wide. PBE0 was nearer above. Beyond 6.5 eV both fell short. The DFT code gives the levels and the moments, and our own scripts find the band edges among them."}, "notes": ["The DFT code calculated the crystal as relaxed in r²SCAN+rVV10, with no atom moved, in r²SCAN0, which has 25% exact exchange at every range, with the rest of exchange and correlation from r²SCAN."], "structure": {"cell": {"a": 5.305, "c": 9.436}, "sites": [["Na", "2b", 0, 0, 0.25], ["Na", "4f", "1/3", "2/3", 0.5832], ["Sb", "2c", "1/3", "2/3", 0.25]], "relaxed_in": "r²SCAN+rVV10", "starting_structure": "a measured one from the Crystallography Open Database"}, "values": {"band_gap_by_r²SCAN0_in_eV": 1.92}, "notes_on_the_results": {"notes": ["Band gap (r²SCAN0): 1.92 eV, direct, at Γ. r²SCAN+rVV10's own gap is 0.98 eV, and direct."]}, "run_times": {"this_calculation": ["r²SCAN0 single point (8 atoms, 75 k-points): 8 s on 16 vCPUs (AMD EPYC).", "r²SCAN0 single point with band energies (8 atoms, 75 k-points, bands at 3 k-points): 19 s on 16 vCPUs (AMD EPYC).", "Together these used 7.2 vCPU-minutes."]}}